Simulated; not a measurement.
{"formula": "Y4AuPSe2", "space_group": "P2/m", "property": "relaxed structure and formation energy", "method": {"name": "r²SCAN", "program": "our DFT code", "known_error": "On compounds other than oxides and halides in our tests, it missed measured formation enthalpies by 0.06 eV per atom and volumes by 1.6% on average. Its competing phases and elements may have used any of our builds. Put on one zero, their energies agreed within 0.13 meV per atom in nine of ten, but about one magnetic run in fifty ended in another state."}, "notes": ["A learned potential took the relaxation's first steps, and DFT finished it. No distortion of lower symmetry was looked for, except any that an order of spins or orbitals brings, so the crystal may be unstable against one.", "The values with spin–orbit coupling rest on a further run, with no atom moved. All the others leave it out. In our tests on six compounds, our DFT code and VASP differed by 0.01 eV per atom on average in the coupling's effect on the formation energy.", "The hull is built from a list of measured and predicted phases of these elements, in the same method. Most of those were relaxed by a learned potential and then loosely by DFT, which in a few left the potential's cell as it was.", "In our tests the cohesive energies of 22 transition metals missed by 0.4 eV per atom on average, and a compound carries its elements' errors in proportion.", "The states at the Fermi level are averaged over about 0.1 eV.", "A label such as Y1 counts that element's sites, in the structure's order.", "Our list of phases has no other structure of this formula, so none was compared."], "structure": {"cell": {"a": 7.142, "b": 4.025, "c": 7.128, "beta": 108.63}, "sites": [["Y", "2m", 0.2357, 0, 0.7379], ["Y", "2n", 0.2423, 0.5, 0.2536], ["Au", "1a", 0, 0, 0], ["P", "1f", 0, 0.5, 0.5], ["Se", "1e", 0.5, 0.5, 0], ["Se", "1g", 0.5, 0, 0.5]], "relaxed_in": "r²SCAN", "before_relaxation": {"source": "a calculated one from the Alexandria database", "space_group": "P2/m", "cell": {"a": 7.128, "b": 4.038, "c": 7.164, "beta": 108.55}, "sites": [["Y", "2m", 0.2365, 0, 0.7351], ["Y", "2n", 0.2454, 0.5, 0.2581], ["Au", "1a", 0, 0, 0], ["P", "1f", 0, 0.5, 0.5], ["Se", "1e", 0.5, 0.5, 0], ["Se", "1g", 0.5, 0, 0.5]]}}, "values": {"formation_energy_eV_per_atom": -1.709, "energy_above_hull_meV_per_atom": 69, "cohesive_energy_eV_per_atom": 5.25, "band_gap_eV": 0.0, "states_at_fermi_level_per_eV_per_atom": 0.5, "unenhanced_sommerfeld_coefficient_mJ_per_K2_per_mol_of_atoms": 1.17, "density_g_per_cm3": 6.34, "volume_Å3_per_atom": 24.27, "magnetic_order": "none", "formation_energy_with_spin_orbit_eV_per_atom": -1.725, "band_gap_with_spin_orbit_eV": 0.0, "states_at_fermi_level_with_spin_orbit_per_eV_per_atom": 0.49, "dimensions_of_bonding": 3, "is_polar": false, "nearest_neighbours_Å": {"Y–P": 2.82, "Y–Au": 2.88, "Y–Se": 2.91}, "neighbours": {"Y1": "2 P at 2.82 Å, 1 Au at 2.89 Å and 3 Se (1 at 2.91 and 2 at 2.97 Å)", "Y2": "1 P at 2.83 Å, 2 Au at 2.88 Å and 3 Se (2 at 2.91 and 1 at 2.96 Å) [YPSe₃, with angles of 88, 91 and 179°]", "Au": "6 Y (4 at 2.88 and 2 at 2.89 Å) [octahedron]", "P": "6 Y (4 at 2.82 and 2 at 2.83 Å)", "Se1": "6 Y (2 at 2.96 and 4 at 2.97 Å)", "Se2": "6 Y at 2.91 Å"}, "shortest_distances_of_other_pairs_Å": {"Y–Y": 3.94}, "lowest_mixture_of_other_formulas": [{"formula": "Y2PSe", "space_group": "R-3m", "share_of_atoms": 0.5, "formation_energy_eV_per_atom": -2.048, "structure_is_by_analogy": true}, {"formula": "Y6AuSe5", "space_group": "C2/m", "share_of_atoms": 0.3, "formation_energy_eV_per_atom": -1.874, "structure_is_from": "Alexandria"}, {"formula": "YAu", "space_group": "Cmcm", "share_of_atoms": 0.2, "formation_energy_eV_per_atom": -0.957, "structure_is_from": "the Materials Project"}], "energy_above_that_mixture_meV_per_atom": 69}, "notes_on_the_results": {"notes": ["Through its 2 P and 3 Se, Y1 shares edges with 8 Y, and corners with 9 Y (Y–P/Se–Y 89 to 180°). Through its 1 P and 3 Se, Y2 shares edges with 5 Y, and corners with 10 Y (Y–P/Se–Y 88 to 180°). That count leaves out Au.", "The formation energy is relative to hcp Y (ferromagnetic in r²SCAN, unlike the real metal; the moments lower that metal by about 40 meV per Y atom), fcc Au, black P (measured enthalpies usually start from red P or else from white P, which lies higher) and trigonal Se.", "No lower state came from starting with parallel or opposed spins."]}, "run_times": {"relaxation_and_ground_state": ["The learned potential PET-MAD, first guess at the structure, which DFT may not use (8 atoms): 12 s on 4 vCPUs (AMD EPYC).", "Our DFT code, r²SCAN single point, 9 runs (8 atoms): from 11 s (168 k-points, light settings) to 30 s (168 k-points, spin-polarised, light settings) on 4 vCPUs (AMD EPYC), summing to 3.3 min.", "Our DFT code, r²SCAN single point, 3 runs: from 12 s (8 atoms, 420 k-points) to 15 s (16 atoms, 100 k-points, spin-polarised, light settings) on 16 vCPUs, summing to 41 s.", "Our DFT code, r²SCAN relaxation (8 atoms, 200 k-points, 5 steps): 10 s on 16 vCPUs (AMD EPYC).", "Our DFT code, r²SCAN single point with band energies (8 atoms, 240 k-points, bands at 324 k-points): 10 s on 16 vCPUs (AMD EPYC).", "Our DFT code, r²SCAN single point with density of states (8 atoms, 96 k-points, 768-point k-mesh for the density of states): 6 s on 16 vCPUs (AMD EPYC).", "Our DFT code, r²SCAN+SOC single point with density of states (8 atoms, 96 k-points, 768-point k-mesh for the density of states): 32 s on 16 vCPUs (AMD EPYC).", "Together these used 40 vCPU-minutes."]}}